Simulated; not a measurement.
{"material": "amorphous SiO₂/largely crystalline HfO₂ with an oxide layer of 50% Tc and 50% Yb", "family": "dipole layers between amorphous silica and largely crystalline hafnia", "design": {"dopant": "Tc", "codopant": "Yb", "share": 50}, "added_cations_1e14_per_cm2": {"Tc": 3.63, "Yb": 3.63}, "method": "Learned potentials made this structure. NEP89 quenched the two films, and PET-MAD relaxed them, and then, with every mass set to 25 u, melted the middle of the stack at 5000 K, held it at 3200 K for 4.5 ps, cooled it to 1400 K in 9 ps and then to 100 K, and relaxed it. r²SCAN in VASP at 420 eV (PAW, Γ point, dipole correction) then relaxed it for up to 12 steps, towards 0.12 eV/Å. Atoms tagged 0 stayed where the potentials put them, and those tagged 2 moved as one body. A threshold shift is the vacuum step of a blank, which is the same stack with a layer of HfO₂, less this stack's. The learned potential is poor for open 4f shells, so it melted Lu in place of Yb, and only the DFT relaxation tells the two apart. There Yb is trivalent, with its 4f electrons held in the core, so their levels are left out of the gap. In trials with Tc alone, no chain of bonds joined the silica to the hafnia in 8 of 11 cells. The shift of such a cell is that of two separate faces with the oxide between them, and not of a bonded gate stack. Our DFT code has no PAW file of Eu, Gd or Yb with 4f in the core, so VASP calculated these cells. The undoped ones are our DFT code's.", "check_against_measurements": "This method missed its check: for six elements, differences between mean shifts were 0.32 V off, where 0.25 was allowed and predicting no change gives 0.44. That supports a large change's direction, and not its size. The other quantities are unchecked. No measured shift was compared for Tc. No measured shift was compared for Yb.", "limits": "There is no silicon channel, gate metal or fixed charge, and the layer was put at the interface by hand. The potentials have no explicit long-range electrostatics. PET-MAD's energies favour large dipoles more than r²SCAN's do, so it probably exaggerates differences between layers. The slab's free faces can set its gap. The melt's height is fixed by an assumed volume for each oxide, which the added thickness mostly repeats.", "note": "This is one small glass. Its step scatters from glass to glass by 0.6 to 1.2 V, depending on the layer, so only the mean of many is a prediction. A state's shares are of its weight inside VASP's PAW spheres, and another division would give other shares.", "zero_of_the_shifts": "The blank only adds HfO₂ to HfO₂, which should shift nothing, yet its vacuum step lies 0.26 ± 0.05 V from that of the stack with no layer, for an unknown cause. So the zero of these shifts is unsure by about that much, and those from the blank were mostly more negative than the measured ones.", "r2SCAN": {"vacuum_step_hafnia_less_silica_eV": -1.916, "slab_gap_eV": 1.1, "highest_filled_state_shares": {"O": 0.9, "Si": 0.01, "Hf": 0.0, "Tc": 0.0, "Yb": 0.09}, "lowest_empty_state_shares": {"O": 0.36, "Si": 0.0, "Hf": 0.04, "Tc": 0.59, "Yb": 0.01}, "threshold_shift_V": 0.271, "largest_force_left_eV_per_angstrom": 0.531, "dopants": {"Tc": {"effective_coordination_number": 4.11, "oxygen_bond_angstrom": 1.737, "share_of_its_oxygens_on_Si": 0.0, "share_of_its_oxygens_on_Hf": 0.5}, "Yb": {"effective_coordination_number": 5.73, "oxygen_bond_angstrom": 2.207, "share_of_its_oxygens_on_Si": 0.25, "share_of_its_oxygens_on_Hf": 0.55}}, "Si_O_Si_bridges": 46, "oxygens_on_one_Si": 4, "O_O_bonds": 0}, "structure_from_the_learned_potentials": {"cell_angstrom": [10.5, 10.5, 31.0], "elements": "O Si Si O O Si Si O O Si O O Si O O O O O Si O O O O O O O O O Si O O Si O O O Si Si O O O Si O O O Si O O Si O O Si Si Si O Si O O O O Si O O Si Si Si O Si Si O O O O O O Hf O Hf Hf O O O O Hf Hf O Hf O O O O O O Hf Hf O O Hf Hf O O Hf O O Hf Hf O O O O Hf Hf O O Hf O O Hf O O O O O Hf O O Hf O Hf O Hf O O O O Hf O O O Hf O O O O Hf O O Tc Yb O O Tc O O O O O Tc Yb O O O O O O O O Tc O Yb Yb O O", "tags": "0111010000010110100011110101010100000000111101111010001110010101110110011122112221212211122212112211221222211112112111221212121112222212112211211111111111111111111111111111", "positions_angstrom": [[0.079, 10.281, 7.847], [7.224, 3.764, 11.563], [7.23, 6.658, 12.554], [1.147, 3.507, 9.959], [1.404, 2.57, 7.643], [5.852, 3.755, 8.991], [5.028, 10.358, 7.212], [2.867, 2.865, 5.533], [10.083, 4.404, 7.867], [9.795, 4.608, 6.256], [2.537, 8.238, 8.616], [7.059, 4.177, 10.002], [1.362, 2.436, 6.022], [4.316, 2.06, 20.181], [4.696, 0.611, 11.272], [9.0, 10.304, 5.688], [7.641, 7.211, 11.05], [5.268, 10.115, 8.791], [1.043, 3.939, 8.443], [8.203, 4.44, 5.904], [9.279, 8.905, 11.897], [5.667, 6.967, 12.768], [0.597, 2.091, 12.049], [8.777, 9.065, 9.317], [4.459, 1.349, 6.908], [9.018, 0.801, 13.045], [0.972, 0.906, 5.632], [4.532, 8.571, 10.988], [0.024, 10.211, 6.21], [1.508, 4.573, 12.242], [4.045, 9.175, 6.678], [4.69, 2.215, 11.143], [6.815, 3.069, 7.687], [0.403, 8.743, 5.688], [2.076, 5.134, 8.048], [9.358, 0.05, 8.9], [3.682, 5.298, 8.27], [0.218, 3.483, 5.495], [10.279, 6.094, 5.806], [7.656, 1.917, 5.569], [4.273, 7.68, 12.361], [0.882, 8.795, 10.458], [7.437, 5.048, 12.531], [3.186, 2.7, 11.516], [0.621, 7.326, 6.429], [3.251, 6.498, 11.886], [5.86, 2.95, 12.018], [5.311, 9.875, 10.434], [6.873, 9.746, 10.914], [2.228, 7.192, 6.218], [0.409, 8.574, 12.0], [4.264, 2.882, 6.379], [7.805, 0.562, 6.433], [8.265, 0.832, 7.978], [9.544, 1.617, 11.777], [5.078, 2.46, 9.59], [4.771, 5.061, 9.483], [6.435, 10.212, 6.429], [4.238, 3.925, 7.637], [1.725, 6.071, 11.71], [4.31, 6.599, 7.517], [1.343, 6.299, 10.128], [3.308, 7.849, 7.227], [1.637, 3.159, 11.462], [1.183, 7.69, 9.293], [9.614, 0.858, 10.283], [7.058, 3.302, 6.116], [8.108, 8.72, 10.746], [3.653, 8.404, 13.632], [5.545, 3.432, 5.5], [0.199, 7.421, 8.013], [8.578, 2.903, 11.628], [7.246, 5.531, 19.777], [1.61, 3.776, 21.671], [4.081, 3.814, 23.979], [0.199, 3.817, 25.454], [5.677, 8.958, 21.361], [9.809, 9.051, 17.546], [5.496, 5.569, 23.496], [2.966, 5.564, 23.691], [2.641, 0.313, 25.502], [1.086, 6.914, 18.033], [6.744, 2.063, 25.08], [0.602, 5.597, 21.404], [8.218, 5.564, 23.692], [6.745, 9.062, 25.08], [1.595, 7.38, 21.37], [3.768, 4.095, 18.712], [9.538, 3.751, 21.869], [7.89, 7.312, 25.503], [5.45, 3.817, 25.452], [5.494, 2.067, 23.494], [5.866, 1.96, 21.402], [1.496, 9.061, 25.081], [7.183, 2.006, 19.819], [4.177, 4.156, 21.569], [1.495, 5.563, 25.082], [4.082, 7.314, 23.981], [0.686, 9.078, 16.178], [10.233, 2.165, 16.251], [1.495, 2.063, 25.08], [0.199, 0.317, 25.453], [4.936, 6.664, 19.456], [9.332, 3.814, 23.98], [9.331, 7.315, 23.98], [0.199, 7.318, 25.456], [0.244, 2.068, 23.496], [9.657, 2.032, 19.914], [9.569, 0.29, 21.817], [8.434, 7.196, 20.047], [5.728, 5.77, 21.218], [2.968, 9.063, 23.692], [5.713, 10.221, 17.323], [8.328, 3.814, 20.198], [7.891, 0.312, 25.502], [4.369, 9.258, 19.81], [5.464, 8.102, 18.104], [6.964, 7.316, 21.586], [2.64, 7.311, 25.504], [2.967, 2.066, 23.69], [3.607, 8.206, 17.379], [8.217, 9.064, 23.692], [3.079, 0.322, 20.239], [2.641, 3.813, 25.505], [9.618, 7.365, 21.775], [9.331, 0.315, 23.978], [4.369, 0.228, 21.882], [8.356, 0.324, 20.161], [7.014, 8.891, 19.579], [4.08, 0.314, 23.979], [5.449, 0.318, 25.452], [0.246, 5.568, 23.497], [8.217, 2.065, 23.69], [5.448, 7.317, 25.455], [0.509, 9.091, 21.337], [0.246, 9.067, 23.496], [9.744, 5.468, 19.95], [3.172, 0.718, 18.089], [6.746, 5.563, 25.081], [5.496, 9.067, 23.497], [4.387, 7.335, 21.866], [6.894, 0.182, 21.562], [7.891, 3.813, 25.504], [0.458, 2.093, 21.421], [1.62, 0.388, 21.665], [6.736, 3.83, 21.546], [3.068, 3.676, 20.163], [2.865, 7.481, 19.582], [1.432, 4.255, 17.26], [8.066, 7.364, 13.772], [0.966, 5.772, 16.727], [9.869, 5.67, 16.07], [9.625, 9.124, 19.766], [2.183, 5.352, 19.992], [8.846, 7.368, 17.977], [3.621, 0.137, 15.427], [8.801, 2.047, 17.109], [9.327, 9.564, 14.062], [8.868, 0.44, 17.985], [8.538, 9.056, 15.997], [6.167, 7.079, 16.663], [2.042, 6.328, 15.499], [7.595, 1.879, 15.962], [0.654, 7.027, 12.453], [1.934, 2.249, 19.816], [1.735, 9.355, 19.678], [4.373, 0.729, 16.856], [8.52, 3.539, 17.946], [2.634, 8.566, 15.433], [8.012, 6.998, 15.916], [0.8, 9.41, 13.296], [4.887, 2.302, 16.615]]}, "structure_after_r2SCAN": {"cell_angstrom": [10.5, 10.5, 31.0], "elements": "O Si Si O O Si Si O O Si O O Si O O O O O Si O O O O O O O O O Si O O Si O O O Si Si O O O Si O O O Si O O Si O O Si Si Si O Si O O O O Si O O Si Si Si O Si Si O O O O O O Hf O Hf Hf O O O O Hf Hf O Hf O O O O O O Hf Hf O O Hf Hf O O Hf O O Hf Hf O O O O Hf Hf O O Hf O O Hf O O O O O Hf O O Hf O Hf O Hf O O O O Hf O O O Hf O O O O Hf O O Tc Yb O O Tc O O O O O Tc Yb O O O O O O O O Tc O Yb Yb O O", "tags": "0111010000010110100011110101010100000000111101111010001110010101110110011122112221212211122212112211221222211112112111221212121112222212112211211111111111111111111111111111", "positions_angstrom": [[0.079, 10.281, 7.847], [7.227, 3.808, 11.533], [7.069, 6.728, 12.469], [1.138, 3.523, 9.963], [1.404, 2.57, 7.643], [5.842, 3.757, 8.971], [5.028, 10.358, 7.212], [2.867, 2.865, 5.533], [10.083, 4.404, 7.867], [9.795, 4.608, 6.256], [2.537, 8.238, 8.616], [7.049, 4.188, 9.972], [1.362, 2.436, 6.022], [3.325, 2.705, 19.86], [4.627, 0.639, 11.263], [9.0, 10.304, 5.688], [7.457, 7.25, 10.956], [5.268, 10.115, 8.791], [1.043, 3.939, 8.443], [8.203, 4.44, 5.904], [9.161, 8.922, 11.811], [5.52, 7.047, 12.811], [0.611, 2.094, 12.032], [8.716, 9.081, 9.276], [4.459, 1.349, 6.908], [8.951, 0.873, 12.938], [0.972, 0.906, 5.632], [4.455, 8.606, 10.97], [0.024, 10.211, 6.21], [1.464, 4.595, 12.247], [4.045, 9.175, 6.678], [4.686, 2.243, 11.132], [6.815, 3.069, 7.687], [0.403, 8.743, 5.688], [2.076, 5.134, 8.048], [9.358, 0.05, 8.9], [3.682, 5.298, 8.27], [0.218, 3.483, 5.495], [10.279, 6.094, 5.806], [7.656, 1.917, 5.569], [4.144, 7.8, 12.379], [0.816, 8.8, 10.414], [7.307, 5.129, 12.483], [3.197, 2.773, 11.508], [0.621, 7.326, 6.429], [3.113, 6.606, 11.985], [5.899, 2.931, 11.987], [5.246, 9.909, 10.422], [6.804, 9.796, 10.907], [2.228, 7.192, 6.218], [0.263, 8.576, 11.917], [4.264, 2.882, 6.379], [7.805, 0.562, 6.433], [8.265, 0.832, 7.978], [9.543, 1.697, 11.719], [5.068, 2.463, 9.575], [4.756, 5.056, 9.49], [6.435, 10.212, 6.429], [4.238, 3.925, 7.637], [1.626, 6.098, 11.716], [4.31, 6.599, 7.517], [1.342, 6.307, 10.118], [3.308, 7.849, 7.227], [1.636, 3.188, 11.462], [1.18, 7.688, 9.277], [9.61, 0.901, 10.255], [7.058, 3.302, 6.116], [7.995, 8.742, 10.673], [3.51, 8.637, 13.576], [5.545, 3.432, 5.5], [0.199, 7.421, 8.013], [8.647, 3.046, 11.608], [6.298, 6.145, 19.406], [0.587, 4.401, 21.247], [3.092, 4.432, 23.534], [-0.79, 4.435, 25.008], [4.698, 9.563, 20.947], [9.001, 9.543, 17.213], [4.507, 6.187, 23.051], [1.978, 6.182, 23.246], [1.652, 0.93, 25.057], [0.218, 7.49, 17.689], [5.755, 2.681, 24.634], [-0.35, 6.261, 21.001], [7.229, 6.182, 23.246], [5.756, 9.68, 24.635], [0.624, 8.026, 20.912], [2.913, 4.729, 18.386], [8.5, 4.266, 21.43], [6.901, 7.93, 25.058], [4.461, 4.435, 25.006], [4.504, 2.685, 23.049], [4.919, 2.531, 20.993], [0.507, 9.679, 24.636], [6.238, 2.568, 19.414], [3.151, 4.815, 21.187], [0.506, 6.181, 24.637], [3.093, 7.932, 23.536], [-0.125, 9.538, 15.812], [9.631, 2.79, 16.39], [0.506, 2.681, 24.634], [-0.79, 0.934, 25.008], [4.018, 7.323, 19.095], [8.343, 4.432, 23.534], [8.342, 7.933, 23.535], [-0.79, 7.936, 25.01], [-0.744, 2.686, 23.051], [8.726, 2.616, 19.357], [8.599, 0.94, 21.366], [7.488, 7.79, 19.685], [4.758, 6.393, 20.807], [1.979, 9.681, 23.246], [4.853, 10.797, 16.893], [7.329, 4.423, 19.764], [6.902, 0.93, 25.057], [3.43, 9.914, 19.384], [4.579, 8.718, 17.715], [5.985, 7.934, 21.188], [1.651, 7.928, 25.059], [1.978, 2.683, 23.245], [2.735, 8.78, 17.029], [7.228, 9.682, 23.246], [2.139, 0.959, 19.773], [1.652, 4.431, 25.06], [8.667, 7.96, 21.385], [8.342, 0.932, 23.533], [3.386, 0.825, 21.449], [7.37, 0.858, 19.729], [6.09, 9.503, 19.183], [3.091, 0.932, 23.534], [4.46, 0.936, 25.007], [-0.743, 6.186, 23.052], [7.228, 2.683, 23.244], [4.46, 7.935, 25.01], [-0.428, 9.742, 20.916], [-0.744, 9.685, 23.05], [8.792, 6.052, 19.596], [2.399, 1.421, 17.657], [5.757, 6.181, 24.636], [4.507, 9.685, 23.052], [3.395, 7.957, 21.441], [5.926, 0.754, 21.147], [6.902, 4.431, 25.059], [-0.552, 2.712, 20.955], [0.655, 1.045, 21.185], [5.701, 4.418, 21.081], [2.077, 4.337, 19.774], [1.945, 8.135, 19.129], [0.764, 4.837, 16.946], [7.867, 7.522, 13.648], [0.224, 6.316, 16.402], [9.128, 6.149, 15.796], [8.683, 9.686, 19.41], [1.252, 5.988, 19.59], [8.008, 7.879, 17.682], [2.739, 0.676, 15.007], [8.087, 2.655, 16.994], [9.046, 9.62, 13.97], [7.972, 0.895, 17.609], [7.763, 9.453, 15.684], [5.324, 7.608, 16.388], [1.297, 6.876, 15.18], [7.13, 2.491, 15.636], [0.484, 7.033, 12.386], [0.98, 2.93, 19.355], [0.776, 10.005, 19.216], [3.552, 1.322, 16.375], [7.573, 4.228, 17.606], [1.999, 9.037, 14.96], [7.192, 7.415, 15.712], [0.656, 9.46, 13.18], [4.124, 2.843, 16.009]]}, "run_times": ["melt and quench of 2 cells with the learned potential PET-MAD, 64 runs (172 atoms): 3,918 to 6,129 s each on 4 vCPUs (AMD EPYC).", "r²SCAN relaxation in VASP, 125 runs (172 atoms): 1,512 to 23,569 s each on 16 vCPUs (AMD EPYC, Intel Xeon).", "HSE06 single point in VASP, 4 runs (172 atoms): 1,584 to 2,868 s each on 16 vCPUs (AMD EPYC).", "r²SCAN relaxation in VASP, with no result as it passed its time limit, 2 runs: 24,004 s each on 16 vCPUs (AMD EPYC)."]}